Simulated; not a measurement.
{"formula": "SrCaZnSbAs", "space_group": "Cmc2_1", "property": "relaxed structure and formation energy", "method": {"name": "r²SCAN+rVV10", "program": "dft"}, "notes": ["A learned potential took the relaxation's first steps, and DFT finished it. No distortion of lower symmetry was looked for, except any that an order of spins or orbitals brings, so the crystal may be unstable against one.", "The values with spin–orbit coupling rest on a further run, with no atom moved. All the others leave it out.", "The hull is built from a list of measured and predicted phases of these elements, in the same method. Most of those were relaxed by a learned potential and then loosely by DFT, which in a few left the potential's cell as it was.", "Our list of phases has no other structure of this formula, so none was compared.", "Without spin–orbit coupling, a narrow gap in r²SCAN+rVV10 of a compound of Sb, Te, Hg or Tl can be too wide as well as too narrow."], "caution": "Some of these results are doubtful; see the notes after them.", "structure": {"cell": {"a": 4.392, "b": 16.537, "c": 7.512}, "sites": [["Sr", "4a", 0, 0.2175, 0], ["Ca", "4a", 0, 0.0285, 0.3551], ["Zn", "4a", 0, 0.4101, 0.1962], ["Sb", "4a", 0, 0.4305, 0.5681], ["As", "4a", 0, 0.1596, 0.609]], "relaxed_in": "r²SCAN+rVV10", "before_relaxation": {"source": "a calculated one from the Open Quantum Materials Database", "space_group": "Cmc2_1", "cell": {"a": 4.427, "b": 16.732, "c": 7.55}, "sites": [["Sr", "4a", 0, 0.216, 0], ["Ca", "4a", 0, 0.0288, 0.3564], ["Zn", "4a", 0, 0.409, 0.1945], ["Sb", "4a", 0, 0.4311, 0.5683], ["As", "4a", 0, 0.161, 0.6068]]}}, "values": {"formation_energy_eV_per_atom": -1.08, "energy_above_hull_meV_per_atom": 21, "cohesive_energy_eV_per_atom": 3.42, "band_gap_eV": 0.69, "gap_is_direct": false, "least_direct_gap_eV": 0.72, "density_g_per_cm3": 4.74, "volume_Å3_per_atom": 27.28, "magnetic_order": "none", "formation_energy_with_spin_orbit_eV_per_atom": -1.08, "band_gap_with_spin_orbit_eV": 0.61, "least_direct_gap_with_spin_orbit_eV": 0.64, "dimensions_of_bonding": 3, "is_polar": true, "nearest_neighbours_Å": {"Zn–As": 2.57, "Zn–Sb": 2.81, "Ca–As": 2.89, "Sr–As": 3.09}, "neighbours": {"Sr": "3 As (1 at 3.09 and 2 at 3.10 Å) and 2 Sb at 3.33 Å [SrAs₃, with angles of 90 and 117°]", "Ca": "1 As at 2.89 Å, 4 Sb (2 at 3.15 and 2 at 3.16 Å) and 2 Zn at 3.18 Å [1 more As at 3.62 Å]", "Zn": "2 As at 2.57 Å, 2 Sb at 2.81 Å and 2 Ca at 3.18 Å", "Sb": "2 Zn at 2.81 Å (117° apart), 4 Ca (2 at 3.15 and 2 at 3.16 Å) and 2 Sr at 3.33 Å", "As": "2 Zn at 2.57 Å (118° apart), 1 Ca at 2.89 Å and 3 Sr (1 at 3.09 and 2 at 3.10 Å)"}, "shortest_distances_of_other_pairs_Å": {"Sr–Zn": 3.51, "Ca–Ca": 3.87}, "lowest_mixture_of_other_formulas": [{"formula": "SrCaZnAs2", "space_group": "Cmc2_1", "share_of_atoms": 0.5, "formation_energy_eV_per_atom": -1.191, "structure_is_by_analogy": true}, {"formula": "SrCaZnSb2", "space_group": "Cmc2_1", "share_of_atoms": 0.5, "formation_energy_eV_per_atom": -1.009, "structure_is_from": "OQMD"}], "energy_above_that_mixture_meV_per_atom": 21}, "notes_on_the_results": {"notes": ["With a gap as narrow as this crystal's, r²SCAN+rVV10 can put the wrong valley lowest, as it does in Ge.", "Through its 3 As, Sr shares corners with 6 Sr (Sr–As–Sr 90 to 93°). That count leaves out Ca, Zn and Sb.", "The formation energy is relative to fcc Sr (ferromagnetic in r²SCAN+rVV10, unlike the real metal; the moments lower that metal by about 8 meV per Sr atom), fcc Ca, hcp Zn, rhombohedral Sb and grey As.", "No moments survive from a start with parallel spins.", "The band gap is indirect, from Γ to the zone-boundary point k = (0, 1, 0). The least direct gap lies at Γ. Here k is in the reciprocal axes of the conventional cell."], "on_the_method": {"known_error": "On compounds with a large volume per atom in our tests, it missed measured formation enthalpies by 0.06 eV per atom and volumes by 1.7% on average. Its competing phases and elements may have used any of our builds. Put on one zero, their energies agreed within 0.13 meV per atom in nine of ten, but about one magnetic run in fifty ended in another state."}}, "run_times": {"relaxation_and_ground_state": ["The learned potential PET-MAD, first guess at the structure, which DFT may not use (10 atoms): 9 s on 4 vCPUs (Intel Xeon).", "r²SCAN+rVV10 single point, 4 runs (10 atoms): from 12 s (48 k-points) to 25 s (192 k-points) on 4 vCPUs (AMD EPYC), summing to 73 s.", "r²SCAN+rVV10 relaxation (10 atoms, 80 k-points, 5 steps): 13 s on 16 vCPUs (AMD EPYC).", "r²SCAN+rVV10 single point with band energies (10 atoms, 80 k-points, bands at 130 k-points): 20 s on 16 vCPUs (AMD EPYC).", "r²SCAN+rVV10 single point with band energies (10 atoms, 80 k-points, bands at 27 k-points): 19 s on 4 vCPUs (AMD EPYC).", "r²SCAN+rVV10+SOC single point with band energies (10 atoms, 48 k-points, bands at 11 k-points): 16 s on 16 vCPUs (AMD EPYC).", "Together these used 20 vCPU-minutes."]}}